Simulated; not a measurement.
{"formula": "CsSCN", "space_group": "Pnma", "property": "relaxed structure and ground state", "method": {"name": "r²SCAN+D3", "program": "dft", "in_general": "The crystal is relaxed with density functional theory in a plane-wave PAW code, using r²SCAN+D3, with spin. That is r²SCAN, a meta-GGA functional, with the D3(BJ) correction for dispersion forces. DFT starts from a learned potential's guess (PET-MAD or PET-OMat) where that lies near the starting structure, and from the starting structure too where the guess goes far. A few collinear magnetic orders are tried wherever a moment survives, and the relaxation keeps the starting symmetry unless such an order lowers it. All this is at 0 K, for perfectly ordered crystals, without zero-point energy, spin–orbit coupling or a Hubbard U. D3 adds an attraction between pairs of atoms, whose strength goes by their elements and their numbers of neighbours. It is used with Becke–Johnson damping and without its three-body term. D4 has one, but its pair terms differ too, since they depend on charges and have other fitted numbers. In the binding between layers, chains or molecules, that difference outweighed the triples in about half of 38 crystals that we compared. For some elements the pairs' strength can change abruptly with the number of neighbours, which put steps of up to 75 meV per atom in the energies of their measured crystals as we scaled the cells. Such steps turned up with Cr, Mn, Fe, Co, Ni, Ge, Mo, Tc, Ru, Pd, In, Sn, W, Re, Tl and Pb, though seldom with some of them."}, "values": {"volume_Å3_per_atom": 25.94, "density_g_per_cm3": 3.06, "formation_energy_eV_per_atom": -0.574, "band_gap_eV": 4.72, "least_direct_gap_eV": 4.72, "magnetic_order": "none"}, "structure": {"cell": {"a": 7.958, "b": 6.231, "c": 8.368}, "sites": [["Cs", "4c", 0.176, 0.25, 0.1091], ["C", "4c", 0.1711, 0.25, 0.5603], ["N", "4c", 0.2852, 0.25, 0.4705], ["S", "4c", 0.0172, 0.25, 0.689]], "relaxed_in": "r²SCAN+D3", "starting_structure": "a calculated one from the Materials Project", "before_relaxation": {"space_group": "Pnma", "cell": {"a": 8.129, "b": 6.44, "c": 8.51}, "sites": [["Cs", "4c", 0.1805, 0.25, 0.1048], ["C", "4c", 0.1735, 0.25, 0.5589], ["N", "4c", 0.285, 0.25, 0.4678], ["S", "4c", 0.0241, 0.25, 0.6874]]}}, "notes_on_the_results": {"notes": ["Relaxed CsSCN: space group Pnma, 16 atoms in the primitive cell, 25.94 Å³ per atom, 3.06 g/cm³", "Neighbours: Cs has 4 N (1 at 3.15, 1 at 3.18 and 2 at 3.34 Å), 2 C at 3.37 Å and 4 S (1 at 3.69, 1 at 3.74 and 2 at 3.86 Å) [1 more C at 3.78 Å]. C has 1 N at 1.18 Å, 1 S at 1.63 Å (N–C–S 178°) and 2 Cs at 3.37 Å. N has 1 C at 1.18 Å and 4 Cs (1 at 3.15, 1 at 3.18 and 2 at 3.34 Å). S has 1 C at 1.63 Å and 4 Cs (1 at 3.69, 1 at 3.74 and 2 at 3.86 Å).", "Formation energy: −0.574 eV per atom, from bcc Cs (space group Im-3m), graphite (space group P6_3/mmc), N₂ molecules and orthorhombic S₈ (space group Fddd).", "Magnetism: no moments survive from a start with parallel spins.", "Band gap (r²SCAN+D3): 4.72 eV, direct, at a point near k = (0, 0.25, 0.5). The valence bands are as high at the zone-boundary point k = (0, 0, 0.5), to within 0.01 eV. Here k is in the reciprocal axes of the conventional cell."]}, "run_times": {"this_calculation": ["r²SCAN+D3 single point, 2 runs (16 atoms): 15 s (24 k-points, spin-polarised) and 17 s (96 k-points) on 4 vCPUs (Intel Xeon).", "r²SCAN+D3 relaxation (16 atoms, 24 k-points, 5 steps): 14 s on 4 vCPUs (Intel Xeon).", "r²SCAN+D3 single point with band energies, 2 runs (16 atoms, 24 k-points): 4 s (bands at 38 k-points) and 8 s (bands at 58 k-points) on 16 vCPUs.", "r²SCAN+D3 single point with band energies (16 atoms, 24 k-points, bands at 10 k-points): 9 s on 4 vCPUs (Intel Xeon).", "s-dftd3, D3 dispersion energies at several volumes (16 atoms): 1 s on 4 vCPUs (Intel Xeon).", "Together these used 6.9 vCPU-minutes."]}}